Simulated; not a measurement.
{"formula": "Ac(BH4)3", "space_group": "Fm-3c", "property": "spin–orbit splittings at the band edges", "method": {"name": "r²SCAN with spin–orbit coupling", "program": "dft", "known_error": "In our tests on 11 semiconductors with no atom heavier than tellurium, r²SCAN's split-off energies were typically 5% under the measured ones (in Carrier and Wei, arXiv:cond-mat/0403409), while its gaps are usually too narrow, and its spin splittings have had only one test against measurement (Sakano et al., arXiv:1205.3005)."}, "notes": ["The bands, and so the gap, were made self-consistent with spin–orbit coupling, with no atom moved.", "The crystal has an inversion, which with time reversal keeps every level twofold, so no band's spins are split.", "The remaining notes are on the crystal's structure and ground state.", "The gap in r²SCAN is typically 20 to 30% too narrow, by our tests.", "With spin–orbit coupling a gap in r²SCAN is usually too narrow, so it needn't be nearer the real one than the gap without."], "values": {"r²SCAN_gap_without_the_coupling_eV": 5.8, "r²SCAN_gap_with_the_coupling_eV": 5.61, "valence_top_at": "Γ", "conduction_bottom_at": "Γ", "valence_spin_splitting_meV": 0, "valence_spin_splitting_coefficient_α_eV_Å": 0, "conduction_split_off_energy_eV": 0.19, "conduction_spin_splitting_meV": 0, "conduction_spin_splitting_coefficient_α_eV_Å": 0}, "structure": {"cell": {"a": 12.069}, "sites": [["Ac", "8b", 0, 0, 0], ["B", "24c", 0.25, 0, 0], ["H", "96i", 0, 0.0846, 0.1941]], "relaxed_in": "r²SCAN", "starting_structure": "a guess, made by putting other elements into another crystal's structure, and relaxing or resizing it with learned potentials"}, "ground_state": {"method": "r²SCAN", "program": "dft", "energy_above_hull_meV_per_atom": 0, "magnetic_order": "none"}, "notes_on_the_results": {"notes": ["Without the coupling, the valence edge at Γ is a threefold level. With it, the second pair of levels there lies under 1 meV lower than the first, and the third 313 meV lower. The closest fit to one threefold level has a split-off energy of 313 meV. That doesn't count as a value, since without the coupling another level lies only 236 meV beyond it, and may be among those pairs.", "Without the coupling, the conduction edge at Γ is a threefold level. With it, the edge there is fourfold, counting spins, and a twofold level lies 188 meV higher, which is the split-off energy."]}, "run_times": {"this_property": ["r²SCAN+SOC single point with band energies (32 atoms, 3×3×3 k-mesh, with a search for the band edges over many further k-points): 87 s on 16 vCPUs (Intel Xeon)."]}}